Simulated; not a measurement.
{"formula": "Ti2AuGa", "space_group": "P4/mmm", "property": "relaxed structure and formation energy", "method": {"name": "r²SCAN", "program": "our DFT code", "known_error": "On alloys and other crystals with few anions or none in our tests, it missed measured formation enthalpies by 0.05 eV per atom and volumes by 1.5% on average. Its competing phases and elements may have used any of our builds. Put on one zero, their energies agreed within 0.13 meV per atom in nine of ten, but about one magnetic run in fifty ended in another state."}, "notes": ["A learned potential took the relaxation's first steps, and DFT finished it. No distortion of lower symmetry was looked for, except any that an order of spins or orbitals brings, so the crystal may be unstable against one.", "The values with spin–orbit coupling rest on a further run, with no atom moved and the spins started along c. All the others leave it out. In our tests on six compounds, our DFT code and VASP differed by 0.01 eV per atom on average in the coupling's effect on the formation energy.", "The hull is built from a list of measured and predicted phases of these elements, in the same method. Most of those were relaxed by a learned potential and then loosely by DFT, which in a few left the potential's cell as it was.", "In our tests the cohesive energies of 22 transition metals missed by 0.4 eV per atom on average, and a compound carries its elements' errors in proportion.", "The states at the Fermi level are averaged over about 0.1 eV.", "The formation energy is relative to ω-Ti (lower in r²SCAN than its usual form), fcc Au and α-Ga.", "Our list of phases has no other structure of this formula, so none was compared.", "r²SCAN can give a metal moments that are too large, or that the real one lacks, and can choose the wrong order."], "caution": "Some of these results are doubtful; see the notes after them.", "values": {"formation_energy_eV_per_atom": -0.483, "energy_above_hull_meV_per_atom": 20, "cohesive_energy_eV_per_atom": 4.39, "band_gap_eV": 0.0, "states_at_fermi_level_per_eV_per_atom": 0.56, "unenhanced_sommerfeld_coefficient_mJ_per_K2_per_mol_of_atoms": 1.32, "density_g_per_cm3": 9.25, "volume_Å3_per_atom": 16.27, "magnetic_order": "antiferromagnetic", "kind_of_order_is_decided_in_this_method": false, "net_moment_μB_per_formula_unit": 0.0, "formation_energy_with_spin_orbit_eV_per_atom": -0.503, "band_gap_with_spin_orbit_eV": 0.0, "states_at_fermi_level_with_spin_orbit_per_eV_per_atom": 0.55, "dimensions_of_bonding": 3, "is_polar": false, "nearest_neighbours_Å": {"Ti–Ga": 2.79, "Ti–Au": 2.86}, "neighbours": {"Ti": "4 Ga at 2.79 Å, 4 Au at 2.86 Å and 4 Ti at 2.89 Å [cuboctahedron]", "Au": "8 Ti at 2.86 Å and 4 Au at 2.89 Å [cuboctahedron]", "Ga": "8 Ti at 2.79 Å and 4 Ga at 2.89 Å [cuboctahedron]"}, "shortest_distances_of_other_pairs_Å": {"Au–Ga": 3.91}, "lowest_mixture_of_other_formulas": [{"formula": "Ti6AuGa5", "space_group": "Immm", "share_of_atoms": 0.6, "formation_energy_eV_per_atom": -0.521, "structure_is_from": "OQMD"}, {"formula": "TiAu", "space_group": "Pmma", "share_of_atoms": 0.4, "formation_energy_eV_per_atom": -0.478, "structure_is_from": "the Materials Project"}], "energy_above_that_mixture_meV_per_atom": 20}, "structure": {"cell": {"a": 2.887, "c": 7.811}, "sites": [["Ti", "2g", 0, 0, 0.2566], ["Au", "1c", 0.5, 0.5, 0], ["Ga", "1d", 0.5, 0.5, 0.5]], "relaxed_in": "r²SCAN", "before_relaxation": {"source": "a calculated one from the Alexandria database", "space_group": "P4/mmm", "cell": {"a": 2.913, "c": 7.743}, "sites": [["Ti", "2g", 0, 0, 0.2575], ["Au", "1c", 0.5, 0.5, 0], ["Ga", "1d", 0.5, 0.5, 0.5]]}}, "notes_on_the_results": {"notes": ["The magnetic order is undecided, since the lowest states are too close to rank with confidence."]}, "run_times": {"relaxation_and_ground_state": ["The learned potential PET-MAD, first guess at the structure, which DFT may not use (4 atoms): 9 s on 4 vCPUs (AMD EPYC).", "Our DFT code, r²SCAN single point, 14 runs: from 6 s (4 atoms, 128 k-points, spin-polarised) to 31 s (8 atoms, 400 k-points, spin-polarised, light settings) on 4 vCPUs (AMD EPYC), summing to 4.2 min.", "Our DFT code, r²SCAN single point, 2 runs (8 atoms, spin-polarised): 16 s (700 k-points) and 22 s (1,536 k-points) on 16 vCPUs (AMD EPYC).", "Our DFT code, r²SCAN relaxation, 2 runs (4 atoms, 588 k-points, spin-polarised): 21 s (7 steps) and 25 s (4 steps) on 4 vCPUs (AMD EPYC).", "Our DFT code, r²SCAN relaxation, 4 runs (spin-polarised): from 18 s (8 atoms, 300 k-points, 6 steps) to 34 s (4 atoms, 3,072 k-points, 6 steps) on 16 vCPUs, summing to 1.7 min.", "Our DFT code, r²SCAN single point, 3 runs (8 atoms, spin-polarised, light settings): from 28 s (400 k-points) to 62 s (384 k-points) on 4 vCPUs (AMD EPYC), summing to 2.2 min.", "Our DFT code, r²SCAN single point with band energies (8 atoms, 1,536 k-points, bands at 175 k-points, spin-polarised): 28 s on 16 vCPUs (AMD EPYC).", "Our DFT code, r²SCAN single point with density of states (8 atoms, 162 k-points, 1,296-point k-mesh for the density of states, spin-polarised): 14 s on 16 vCPUs (AMD EPYC).", "Our DFT code, r²SCAN+SOC single point with density of states (8 atoms, 162 k-points, 1,296-point k-mesh for the density of states): 30 s on 16 vCPUs (AMD EPYC).", "Together these used 86 vCPU-minutes."]}}